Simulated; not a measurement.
{"material": "amorphous SiO₂/largely crystalline HfO₂ with an oxide layer of 75% Nb and 25% Be", "family": "dipole layers between amorphous silica and largely crystalline hafnia", "design": {"dopant": "Nb", "codopant": "Be", "share": 25}, "added_cations_1e14_per_cm2": {"Be": 1.81, "Nb": 5.44}, "method": "Learned potentials made this structure. NEP89 quenched the two films, and PET-MAD relaxed them, and then, with every mass set to 25 u, melted the middle of the stack at 5000 K, held it at 3200 K for 4.5 ps, cooled it to 1400 K in 9 ps and then to 100 K, and relaxed it. r²SCAN at 500 eV (PAW, Γ point, dipole correction) then relaxed it for up to 12 steps, towards 0.12 eV/Å. Atoms tagged 0 stayed where the potentials put them, and those tagged 2 moved as one body. The undoped stacks' and crystalline oxides' values were calculated beforehand in the DFT code, with the same PAW files. A threshold shift is the vacuum step of a blank, which is the same stack with a layer of HfO₂, less this stack's.", "check_against_measurements": "This method missed its check: for six elements, differences between mean shifts were 0.32 V off, where 0.25 was allowed and predicting no change gives 0.44. That supports a large change's direction, and not its size. The other quantities are unchecked. No measured shift was compared for Be. No measured shift was compared for Nb.", "limits": "There is no silicon channel, gate metal or fixed charge, and the layer was put at the interface by hand. The potentials have no explicit long-range electrostatics. PET-MAD's energies favour large dipoles more than r²SCAN's do, so it probably exaggerates differences between layers. The slab's free faces can set its gap. The melt's height is fixed by an assumed volume for each oxide, which the added thickness mostly repeats.", "note": "This is one small glass. Its step scatters from glass to glass by 0.6 to 1.2 V, depending on the layer, so only the mean of many is a prediction. A state's shares are as the DFT code divides it among the atoms, and another division would give other shares.", "zero_of_the_shifts": "The blank only adds HfO₂ to HfO₂, which should shift nothing, yet its vacuum step lies 0.26 ± 0.05 V from that of the stack with no layer, for an unknown cause. So the zero of these shifts is unsure by about that much, and those from the blank were mostly more negative than the measured ones. This layer's mean shift is negative from the blank and positive from the stack with no layer, so the calculation doesn't show which way it moves a threshold.", "threshold_shift_of_all_cells_V": {"mean": -0.161, "standard_error": 0.064, "cells": 128, "mean_from_the_stack_with_no_layer": 0.104}, "r2SCAN": {"vacuum_step_hafnia_less_silica_eV": -1.642, "slab_gap_eV": 3.576, "highest_filled_state_shares": {"O": 0.95, "Si": 0.0, "Hf": 0.04, "Nb": 0.0, "Be": 0.0}, "lowest_empty_state_shares": {"O": 0.32, "Si": 0.0, "Hf": 0.03, "Nb": 0.65, "Be": 0.0}, "threshold_shift_V": 0.118, "largest_force_left_eV_per_angstrom": 0.061, "dopants": {"Be": {"effective_coordination_number": 2.87, "oxygen_bond_angstrom": 1.53, "share_of_its_oxygens_on_Si": 0.33, "share_of_its_oxygens_on_Hf": 0.5}, "Nb": {"effective_coordination_number": 5.18, "oxygen_bond_angstrom": 1.957, "share_of_its_oxygens_on_Si": 0.3, "share_of_its_oxygens_on_Hf": 0.48}}, "Si_O_Si_bridges": 42, "oxygens_on_one_Si": 12, "O_O_bonds": 0}, "structure_from_the_learned_potentials": {"cell_angstrom": [10.5, 10.5, 29.0], "elements": "O Si Si O O O Si O O O O Si O Si Si O Si Si O O O Si Si O O O O O O O O O Si O O O Si Si O O O Si O O O O Si O Si O Si O O O O Si O O Si Si O O Si Si O O Si O Si O O O Hf O O Hf O O Hf O O O Hf Hf Hf O O Hf O O Hf O O Hf O O O Hf O O O O O O Hf Hf O O O O O O O O O O O Hf Hf O O O O O O Hf Hf O O Hf O O Hf Hf Hf O O O O Hf O Hf Hf Hf O Nb O O Nb O Nb O O O O O O Nb O O Be O O O O Nb O Be Nb", "tags": "1101111001111010111110111011011110010100000000110000011001111100100100001221221122211221221112221111111221112112122212211121221222112222211112211111111111111111111111111", "positions_angstrom": [[1.753, 2.862, 9.68], [1.924, 8.244, 9.299], [0.545, 3.571, 8.758], [4.512, 4.296, 14.957], [10.058, 4.03, 9.99], [8.376, 3.064, 11.82], [3.5, 10.448, 10.842], [4.433, 6.752, 5.171], [5.133, 9.379, 5.667], [1.467, 7.137, 14.488], [4.848, 5.484, 9.393], [9.748, 2.792, 11.032], [7.684, 9.717, 15.198], [8.955, 9.348, 6.808], [6.903, 6.733, 13.145], [5.259, 4.156, 5.227], [3.59, 0.403, 16.285], [9.644, 7.866, 10.637], [2.333, 10.284, 15.447], [4.208, 9.523, 11.985], [7.421, 5.439, 12.357], [8.358, 6.497, 8.061], [5.813, 9.267, 11.827], [4.639, 0.944, 10.167], [2.324, 0.894, 11.369], [4.256, 7.725, 7.608], [8.949, 6.784, 9.591], [3.733, 1.999, 16.401], [6.817, 6.023, 7.985], [5.408, 5.995, 18.033], [9.919, 6.839, 16.173], [8.914, 9.327, 10.442], [5.894, 0.263, 9.373], [9.848, 2.943, 7.784], [9.446, 10.3, 8.022], [6.362, 7.783, 12.079], [4.066, 5.213, 5.605], [1.976, 2.478, 11.301], [5.896, 3.523, 7.637], [5.955, 1.586, 5.712], [10.474, 4.151, 5.494], [6.244, 3.152, 6.091], [1.408, 8.662, 7.845], [2.59, 8.597, 5.604], [10.284, 9.016, 5.882], [8.441, 7.936, 7.382], [7.141, 4.069, 11.535], [9.743, 1.364, 10.228], [6.064, 0.06, 6.325], [7.864, 3.404, 5.905], [1.165, 8.214, 6.312], [2.559, 4.74, 5.158], [1.379, 4.453, 7.661], [7.398, 0.867, 9.404], [9.78, 7.351, 12.201], [1.242, 4.994, 6.109], [0.971, 6.608, 6.14], [2.584, 6.752, 9.261], [1.128, 9.708, 16.344], [8.887, 0.189, 9.523], [6.082, 9.385, 10.216], [7.05, 4.224, 9.924], [9.262, 3.897, 6.569], [3.867, 6.323, 8.398], [2.929, 9.408, 9.752], [5.434, 0.229, 7.825], [4.122, 8.143, 6.01], [0.693, 8.123, 10.294], [6.134, 4.733, 8.699], [9.126, 5.378, 7.211], [7.634, 10.082, 6.168], [3.843, 5.244, 7.204], [3.882, 2.152, 18.42], [5.426, 7.573, 22.026], [5.425, 10.296, 21.832], [9.076, 4.992, 16.296], [8.926, 7.573, 22.024], [7.178, 5.087, 23.787], [0.126, 7.239, 18.288], [8.963, 1.073, 18.31], [8.928, 10.296, 21.833], [0.175, 2.646, 23.837], [8.926, 3.794, 23.414], [8.824, 4.79, 19.754], [7.131, 2.158, 18.526], [3.675, 5.087, 23.787], [8.924, 2.322, 22.024], [3.65, 7.246, 18.407], [3.675, 7.895, 23.839], [7.175, 2.645, 23.843], [8.943, 10.117, 19.767], [0.185, 0.821, 20.23], [1.643, 8.234, 16.98], [8.927, 9.043, 23.416], [0.176, 7.895, 23.839], [0.177, 10.338, 23.79], [7.081, 4.809, 15.96], [1.775, 4.558, 19.752], [9.918, 1.652, 16.081], [5.658, 6.504, 14.158], [7.105, 6.239, 20.105], [5.262, 8.493, 18.299], [0.268, 8.796, 19.533], [0.175, 5.088, 23.787], [1.926, 3.793, 23.414], [7.076, 7.576, 18.423], [3.835, 6.206, 20.132], [3.691, 6.774, 16.311], [7.176, 10.336, 23.79], [3.563, 0.921, 20.197], [7.166, 3.655, 20.013], [8.928, 5.047, 21.83], [5.498, 3.381, 18.145], [1.927, 10.296, 21.832], [5.426, 5.047, 21.831], [5.426, 2.322, 22.027], [7.414, 1.037, 20.233], [5.426, 3.794, 23.414], [7.175, 6.458, 22.314], [9.768, 5.169, 14.293], [6.452, 2.41, 14.289], [0.066, 6.122, 20.131], [1.926, 2.322, 22.025], [8.712, 8.991, 17.87], [3.676, 2.646, 23.84], [3.676, 1.207, 22.315], [5.427, 4.773, 19.709], [7.176, 7.895, 23.841], [1.925, 5.047, 21.831], [1.926, 9.043, 23.415], [10.472, 3.59, 19.642], [3.247, 8.792, 19.75], [0.175, 6.457, 22.313], [5.427, 9.044, 23.416], [0.174, 1.207, 22.314], [1.925, 7.574, 22.023], [3.676, 10.337, 23.791], [6.771, 7.403, 16.401], [4.959, 10.211, 15.758], [1.824, 10.268, 19.557], [1.832, 6.048, 18.352], [7.175, 1.208, 22.316], [3.675, 6.458, 22.313], [5.139, 9.895, 19.747], [10.272, 9.489, 15.488], [4.596, 3.026, 13.492], [4.365, 1.25, 13.793], [3.638, 3.708, 19.837], [10.166, 6.919, 14.098], [1.84, 2.665, 18.432], [5.457, 5.716, 15.868], [8.815, 6.145, 18.186], [0.53, 2.713, 12.017], [3.232, 0.064, 17.873], [8.664, 3.555, 17.885], [6.51, 10.289, 12.894], [3.084, 3.232, 12.244], [6.218, 0.635, 14.628], [0.722, 0.15, 17.634], [0.306, 4.006, 16.749], [2.34, 7.26, 15.757], [5.729, 3.495, 12.046], [7.126, 9.018, 19.889], [7.265, 1.204, 16.467], [5.548, 0.878, 18.52], [0.033, 2.484, 17.758], [8.06, 7.36, 14.13], [7.479, 8.188, 15.326], [8.874, 0.102, 16.497]]}, "structure_after_r2SCAN": {"cell_angstrom": [10.5, 10.5, 29.0], "elements": "O Si Si O O O Si O O O O Si O Si Si O Si Si O O O Si Si O O O O O O O O O Si O O O Si Si O O O Si O O O O Si O Si O Si O O O O Si O O Si Si O O Si Si O O Si O Si O O O Hf O O Hf O O Hf O O O Hf Hf Hf O O Hf O O Hf O O Hf O O O Hf O O O O O O Hf Hf O O O O O O O O O O O Hf Hf O O O O O O Hf Hf O O Hf O O Hf Hf Hf O O O O Hf O Hf Hf Hf O Nb O O Nb O Nb O O O O O O Nb O O Be O O O O Nb O Be Nb", "tags": "1101111001111010111110111011011110010100000000110000011001111100100100001221221122211221221112221111111221112112122212211121221222112222211112211111111111111111111111111", "positions_angstrom": [[1.71, 2.764, 9.612], [1.886, 8.208, 9.295], [0.545, 3.571, 8.758], [4.13, 3.997, 14.775], [10.075, 4.023, 10.007], [8.347, 2.958, 11.781], [3.438, 10.376, 10.81], [4.433, 6.752, 5.171], [5.133, 9.379, 5.667], [1.131, 6.851, 14.276], [4.856, 5.489, 9.398], [9.729, 2.752, 11.002], [7.238, 9.38, 14.975], [8.955, 9.348, 6.808], [6.6, 6.499, 12.968], [5.259, 4.156, 5.227], [3.117, -0.01, 15.954], [9.591, 7.853, 10.595], [1.865, 9.843, 15.127], [4.109, 9.35, 11.884], [7.248, 5.27, 12.21], [8.358, 6.497, 8.061], [5.703, 9.106, 11.669], [4.617, 0.865, 10.2], [2.247, 0.801, 11.333], [4.256, 7.725, 7.608], [8.936, 6.752, 9.574], [3.198, 1.59, 16.09], [6.817, 6.023, 7.985], [4.947, 5.585, 17.769], [9.548, 6.481, 16.017], [8.877, 9.312, 10.409], [5.865, 0.218, 9.366], [9.848, 2.943, 7.784], [9.446, 10.3, 8.022], [6.181, 7.609, 11.917], [4.066, 5.213, 5.605], [1.904, 2.378, 11.216], [5.896, 3.523, 7.637], [5.955, 1.586, 5.712], [10.474, 4.151, 5.494], [6.244, 3.152, 6.091], [1.408, 8.662, 7.845], [2.59, 8.597, 5.604], [10.284, 9.016, 5.882], [8.441, 7.936, 7.382], [7.075, 3.88, 11.428], [9.739, 1.344, 10.179], [6.064, 0.06, 6.325], [7.864, 3.404, 5.905], [1.165, 8.214, 6.312], [2.559, 4.74, 5.158], [1.379, 4.453, 7.661], [7.363, 0.829, 9.444], [9.563, 7.314, 12.137], [1.242, 4.994, 6.109], [0.971, 6.608, 6.14], [2.572, 6.729, 9.257], [0.689, 9.254, 16.054], [8.863, 0.175, 9.506], [6.018, 9.267, 10.08], [7.08, 4.122, 9.837], [9.262, 3.897, 6.569], [3.867, 6.323, 8.398], [2.886, 9.392, 9.678], [5.434, 0.229, 7.825], [4.122, 8.143, 6.01], [0.658, 8.077, 10.305], [6.134, 4.733, 8.699], [9.126, 5.378, 7.211], [7.634, 10.082, 6.168], [3.843, 5.244, 7.204], [3.365, 1.72, 18.103], [4.889, 7.074, 21.722], [4.887, 9.798, 21.529], [8.645, 4.659, 15.981], [8.388, 7.074, 21.721], [6.64, 4.588, 23.484], [-0.322, 6.779, 18.037], [8.501, 0.702, 18.042], [8.391, 9.797, 21.529], [-0.362, 2.147, 23.534], [8.388, 3.295, 23.11], [8.304, 4.342, 19.441], [6.622, 1.734, 18.209], [3.137, 4.589, 23.484], [8.386, 1.824, 21.721], [3.16, 6.83, 18.158], [3.137, 7.397, 23.536], [6.638, 2.146, 23.539], [8.441, 9.696, 19.464], [-0.325, 0.358, 19.937], [1.238, 7.83, 16.759], [8.39, 8.544, 23.112], [-0.361, 7.396, 23.535], [-0.361, 9.839, 23.486], [6.665, 4.52, 15.691], [1.269, 4.092, 19.457], [9.454, 1.239, 15.767], [5.289, 6.169, 13.854], [6.588, 5.765, 19.828], [4.77, 8.065, 18.06], [-0.243, 8.359, 19.241], [-0.363, 4.589, 23.484], [1.389, 3.294, 23.11], [6.579, 7.139, 18.186], [3.316, 5.739, 19.845], [3.288, 6.437, 16.063], [6.638, 9.837, 23.486], [3.048, 0.469, 19.883], [6.659, 3.197, 19.708], [8.39, 4.548, 21.526], [4.984, 2.951, 17.839], [1.389, 9.797, 21.529], [4.889, 4.548, 21.528], [4.889, 1.823, 21.723], [6.85, 0.55, 19.907], [4.889, 3.295, 23.111], [6.638, 5.959, 22.01], [9.393, 4.957, 14.054], [6.199, 2.167, 14.17], [-0.437, 5.644, 19.837], [1.389, 1.823, 21.721], [8.182, 8.637, 17.579], [3.138, 2.147, 23.537], [3.138, 0.708, 22.012], [4.913, 4.314, 19.409], [6.639, 7.396, 23.538], [1.387, 4.548, 21.527], [1.389, 8.544, 23.111], [9.955, 3.135, 19.35], [2.744, 8.362, 19.466], [-0.363, 5.958, 22.01], [4.889, 8.545, 23.112], [-0.363, 0.708, 22.011], [1.388, 7.075, 21.719], [3.138, 9.838, 23.487], [6.268, 7.093, 16.157], [4.514, 9.877, 15.409], [1.316, 9.818, 19.259], [1.363, 5.59, 18.064], [6.637, 0.709, 22.012], [3.138, 5.959, 22.01], [4.664, 9.492, 19.444], [9.83, 8.981, 15.2], [4.473, 2.842, 13.281], [4.12, 1.062, 13.51], [3.124, 3.252, 19.537], [9.824, 6.729, 13.964], [1.318, 2.214, 18.145], [5.045, 5.445, 15.611], [8.317, 5.749, 17.916], [0.498, 2.637, 11.99], [2.73, -0.368, 17.539], [8.166, 3.164, 17.562], [6.396, 10.164, 12.694], [3.031, 3.188, 12.048], [5.849, 0.378, 14.413], [0.189, -0.312, 17.309], [-0.165, 3.629, 16.461], [1.959, 6.926, 15.538], [5.678, 3.242, 11.867], [6.648, 8.543, 19.634], [6.822, 0.818, 16.242], [5.031, 0.458, 18.186], [-0.474, 2.104, 17.444], [7.706, 7.072, 14.023], [7.045, 7.876, 15.148], [8.458, -0.312, 16.241]]}, "run_times": ["melt and quench of 2 cells with the learned potential PET-MAD, 64 runs (169 atoms): 3,645 to 6,798 s each on 4 vCPUs (AMD EPYC).", "r²SCAN relaxation, 128 runs (169 atoms): 113 to 1,267 s each on 16 vCPUs (AMD EPYC, Intel Xeon).", "HSE06 single point, 4 runs (169 atoms): 490 to 841 s each on 16 vCPUs (AMD EPYC, Intel Xeon)."]}